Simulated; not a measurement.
{"formula": "PbVF6", "space_group": "P-1", "property": "electric field gradients and quadrupole couplings", "method": {"name": "r²SCAN+U (U = 1 eV on V)", "program": "dft", "known_error": "In our tests on 74 crystals, none a known magnet or with a U, 83 quadrupole couplings lay typically 10% from the measured ones, but small ones can be far off, and in four salts with nearly degenerate d orbitals Fe's Mössbauer splittings were mostly 1.6 to 3 times too large."}, "notes": ["The gradients are for atoms at rest. Vzz is the tensor's principal value of largest size. A coupling is the size of eQVzz/h, for the isotope's tabulated quadrupole moment Q (Stone, IAEA, INDC(NDS)-0833, 2021). A site's number counts its element's sites in the structure's order.", "Spin–orbit coupling is left out, which can move the gradients at and beside Pb. In our tests it moved some heavy elements' by next to nothing, and Bi's in Bi₂Se₃ by over half.", "We haven't compared a gradient at Pb with measurement, so the known error doesn't cover it.", "The gradients are those of the magnetic state, whose order, uneven filling of the orbitals or slight distortion can give a site a gradient or an asymmetry that the structure's symmetry forbids. Where it makes a site's atoms differ, the largest is given. An NQR line leaves out the hyperfine field of that order, which would split it.", "The remaining notes are on the crystal's structure and ground state.", "In our tests on five chlorides and bromides, the gap in r²SCAN with a U was up to 1.5 eV too narrow. We have tested no fluoride, whose gap may be several eV too narrow.", "r²SCAN+U can choose the wrong magnetic order, or give one to a crystal that really has none.", "A U can give moments to a compound with one d electron that really has none, as it does the metal SrVO₃, and VO₂, whose ions really pair.", "With a U, an order of the d orbitals can distort a crystal far more than it really does."], "caution": "Some of these results are doubtful; see the notes after them.", "values": {"sites": {"Pb": {"Vzz_1e21_V_per_m2": 8.49, "asymmetry": 0.98}, "V": {"Vzz_1e21_V_per_m2": 10.4, "asymmetry": 0.29, "Vzz_axis": "at 41° to its shortest bond (to F)", "isotope": "51V", "quadrupole_coupling_size_MHz": 13.0, "highest_NQR_line_MHz": 2.77}, "F1": {"Vzz_1e21_V_per_m2": 8.17, "asymmetry": 0.33}, "F2": {"Vzz_1e21_V_per_m2": 6.75, "asymmetry": 0.45}, "F3": {"Vzz_1e21_V_per_m2": 8.23, "asymmetry": 0.16}}}, "structure": {"cell": {"a": 4.86, "b": 5.485, "c": 5.556, "alpha": 94.6, "beta": 109.86, "gamma": 116.07}, "sites": [["Pb", "1a", 0, 0, 0], ["V", "1g", 0, 0.5, 0.5], ["F", "2i", 0.1331, 0.2832, 0.6901], ["F", "2i", 0.2025, 0.4756, 0.281], ["F", "2i", 0.3886, 0.8312, 0.7394]], "relaxed_in": "r²SCAN+U (U = 1 eV on V)", "starting_structure": "a calculated one, made by putting other elements into a structure from the Materials Project or the Crystallography Open Database and relaxing it with the learned potential PET-OMat"}, "ground_state": {"method": "r²SCAN+U", "program": "dft", "energy_above_hull_meV_per_atom": 2, "magnetic_order": "ferromagnetic", "kind_of_order_is_decided_in_this_method": false}, "notes_on_the_results": {"notes": ["By Löwdin's projections, V's d orbitals hold 2.92 electrons, and dxy + dx²−y² − (dxz + dyz)/2 − dz² is +0.67, with z along the axis of Vzz. These counts move charge from anions to cations, so they compare only between sites with like neighbours, and to about 0.03 electron. A positive imbalance makes Vzz more positive, but uneven p orbitals, which aren't counted, often outweigh it.", "Where the asymmetry is near 1, Vzz's sign and axis say little.", "The remaining notes are on the crystal's structure and ground state.", "The crystal's relaxation moved far from the starting structure.", "The crystal's relaxation began in space group R-3 with 8 atoms in the primitive cell, and didn't keep that symmetry.", "The magnetic order is undecided, since the lowest states are too close to rank with confidence.", "The gap depends on the order: in r²SCAN+U and on the same k-points, another state, with opposed spins and no net moment, has a gap that is 0.22 eV wider.", "The electrons with a U may settle in several states, and this is the lowest that a search found in this cell."]}, "run_times": {"this_property": ["r²SCAN+U single point with electric field gradients (8 atoms, 336 k-points, spin-polarised): 36 s on 16 vCPUs (Intel Xeon).", "r²SCAN+U single point (8 atoms, 336 k-points, spin-polarised): 14 s on 16 vCPUs (AMD EPYC).", "Together these used 13 vCPU-minutes."]}}